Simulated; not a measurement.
{"formula": "CoNi", "space_group": "C2", "property": "magnetic ground state among collinear orders", "method": {"name": "r²SCAN", "program": "dft", "known_error": "On metals of V to Ni other than oxides and halides in our tests, it told rightly whether a magnet has a net moment or is an antiferromagnet in 82 of 96, made strong magnets' net moments 14% too large on average, and gave moments to 13 of 22 that have no magnetic order. Its competing phases and elements may have used any of our builds. Put on one zero, their energies agreed within 0.13 meV per atom in nine of ten, but about one magnetic run in fifty ended in another state."}, "notes": ["The moments are spins alone, and a site's is that within a sphere whose radius is about 0.4 of its atom's shortest bond.", "A label such as Co1 counts that element's sites, in the structure's order.", "Moments that are too large can reverse the polarisation's sign, as they do in iron.", "r²SCAN puts the magnetic metals Cr, Fe and Co too low in energy beside many of their compounds, so one that has been made can seem unstable, most of all where that element is among its competing phases.", "In our tests r²SCAN made most magnetic metals' net moments too large, a few by over half. A weak moment can be several times too large, and even a large one may not be real."], "caution": "Some of these results are doubtful; see the notes after them.", "structure": {"cell": {"a": 7.398, "b": 4.285, "c": 4.716, "beta": 121.81}, "sites": [["Co", "2a", 0, 0, 0], ["Co", "4c", 0.1662, 0.6688, 0.4975], ["Ni", "2b", 0, 0.1699, 0.5], ["Ni", "4c", 0.1677, 0.5002, 0.0026]], "relaxed_in": "r²SCAN", "starting_structure": "a calculated one from the Alexandria database"}, "values": {"magnetic_order": "ferromagnetic", "kind_of_order_is_decided_in_this_method": true, "net_moment_μB_per_formula_unit": 2.55, "magnetisation_T": 1.41, "site_moments_μB": {"Co1": 1.99, "Co2": 1.96, "Ni1": 0.81, "Ni2": 0.78}, "spin_polarisation_at_fermi_level_percent": -71, "list_of_orders": [{"order": "parallel spins", "energy_meV_per_magnetic_atom": 0}, {"order": "spins opposed in half of the Ni1–Ni2 pairs at 2.45 Å, half of the Co1–Co2 pairs at 2.45 Å and half of the Co2–Ni2 pairs at 2.45 Å (0.6 μB on Ni)", "energy_meV_per_magnetic_atom": 123}, {"order": "spins opposed in none of the Ni1–Ni2 pairs at 2.45 Å, half of the Co1–Co2 pairs at 2.45 Å and half of the Co2–Ni2 pairs at 2.45 Å (0.6 μB on Ni)", "energy_meV_per_magnetic_atom": 161}, {"order": "spins opposed in all of the Ni1–Ni2 pairs at 2.45 Å, half of the Co1–Co2 pairs at 2.45 Å and 1/3 of the Co2–Ni2 pairs at 2.45 Å (0.5 μB on Ni)", "energy_meV_per_magnetic_atom": 170}]}, "measured": ["Measured on Co0.5Ni0.5 (alloy, Fm-3m): saturation moment per atom 1.14 μB.", "Measured on Co0.5Ni0.5 (alloy, fcc, Fm-3m): saturation moment per atom 1.173 μB (298 K).", "Measured on NiCo (Fm-3m): saturation moment per atom 1.2 μB (extrapolated to 0 K and infinite field, magnetic induction)."], "ground_state": {"method": "r²SCAN", "program": "dft", "energy_above_hull_meV_per_atom": 34}, "notes_on_the_results": {"notes": ["By their coarse meshes of k-points, the list's energies can be several meV off.", "The polarisation is averaged over about 0.1 eV, and is negative since it favours the minority spin.", "The crystal lies 34 meV per atom above another structure of this formula, one from our own calculations in space group Pmma.", "This is the lowest state found from 21 collinear starts. The list's distances and energies, per Co or Ni atom, are from rougher runs with fewer k-points, on the structure relaxed from parallel spins. With the two compared states relaxed and with the full k-points, the best other state lies 105 meV per Co or Ni atom higher. The list leaves out further states, from +171 up."]}}